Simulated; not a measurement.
{"formula": "Mg7Zn2Ga2", "space_group": "C2/m", "property": "orbital make-up of the electronic states", "method": {"name": "r²SCAN, with Löwdin's projections of the states", "program": "our DFT code", "known_error": "In our tests on 61 crystals, our DFT code and VASP agreed within 0.05 eV on a centre and 1 point on a share nine times in ten, but another choice of orbitals often changes a share by 10 to 60% of itself, and typically moves a centre by 0.1 eV, or by 0.3 for an early metal's d and 0.7 for a metal's p."}, "notes": ["Our DFT code projects the states on free atoms' orbitals, made orthogonal by Löwdin's method, and our own script averages over energy, so counts and shares are approximate.", "A shell's centre is the mean energy of the middle 80% of its filled states, over all its element's atoms, and its marks are the means around their 10% and 90% points. Its count includes its share of the bonds, so a formally empty shell has one too.", "In our tests against measurement (in arXiv:1505.05245 and arXiv:2007.11150), r²SCAN put the d states of Zn and Cd 1.6 to 3.2 eV too high.", "Energies are from the Fermi level, and states are counted down to −17 eV. A shell may have gaps between its marks, so its centre is a mean and needn't be a level. Weight in a distant band can pull a mark far out, and the centre too.", "Densities of states are of both spins, and are converged to about 5%, except beside narrow peaks and in dips. Those at the Fermi level are averaged over about 0.1 eV, so beside a steep edge they take in its tail."], "caution": "Some of these results are doubtful; see the notes after them.", "values": {"filled_shells": {"Zn 3d": {"electrons_per_atom": 10.0, "centre_eV": -7.71, "lower_mark_eV": -7.8, "upper_mark_eV": -7.6}, "Ga 4s": {"electrons_per_atom": 1.7, "centre_eV": -6.24, "lower_mark_eV": -8.9, "upper_mark_eV": -2.0}, "Ga 4p": {"electrons_per_atom": 3.4, "centre_eV": -2.9, "lower_mark_eV": -6.4, "upper_mark_eV": -0.6}}, "states_at_the_fermi_level_per_eV_per_atom": 0.34, "mean_states_per_eV_per_atom_in_ranges_from_the_fermi_level": {"−1.5 to 0 eV": 0.33, "−0.3 to 0 eV": 0.34, "0 to 0.3 eV": 0.34, "0 to 1.5 eV": 0.36}, "shares_at_the_fermi_level_percent": {"Ga 4p": 27, "Ga 4s": 4, "the rest": 68}, "states_at_the_fermi_level_per_eV_per_atom_of_its_element": {"Zn 3d": 0.009, "Ga 4s": 0.074, "Ga 4p": 0.51}}, "structure": {"cell": {"a": 7.181, "b": 8.421, "c": 7.547, "beta": 109.81}, "sites": [["Mg", "2a", 0, 0, 0], ["Mg", "4i", 0.1684, 0, 0.4337], ["Mg", "8j", 0.208, 0.3131, 0.1752], ["Zn", "4i", 0.3977, 0, 0.2027], ["Ga", "4h", 0, 0.2947, 0.5]], "relaxed_in": "r²SCAN", "starting_structure": "a calculated one from the Alexandria database"}, "ground_state": {"method": "r²SCAN", "program": "our DFT code", "energy_above_hull_meV_per_atom": 67, "magnetic_order": "none"}, "notes_on_the_results": {"notes": ["Within 1.5 eV of the Fermi level the density of states, per eV and atom and averaged over about 0.1 eV, is highest (0.40) at +0.70 eV. Within 1.5 eV of the Fermi level it is lowest (0.29) at the lower end of that range.", "The rest of the states lies in shells that aren't named, such as most elements' outer s, or in no orbital, as between the atoms. At the Fermi level it is so large that the named shells are a poor description. Most metals' empty p shells aren't projected on, so their neighbours' counts and shares take in part of that weight."]}, "run_times": {"this_property": ["Our DFT code, r²SCAN single point with density of states (11 atoms, 245 k-points, 1,690-point k-mesh for the density of states): 66 s on 16 vCPUs (Intel Xeon)."]}}